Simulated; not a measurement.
{"reaction": "SiMe2(OMe)2 + H2O → SiMe(OH)(OMe)2 + CH4", "what": "Exchange of Me in dimethoxydimethylsilane with H2O, in the gas", "ligands": {"Me": "methyl", "OMe": "methoxo", "OH": "hydroxo"}, "about": "Each species is calculated as one uncharged molecule in vacuum, in its lowest form found, whatever its form in a real solid, liquid or vapour. Molecules are chosen to fill series, and some have never been made.", "series": ["Exchange of Me in SiMe2Z2 with H2O, in the gas", "Exchange of Me in SiMe2(OMe)2 with a co-reactant, in the gas"], "method": {"program": "Our DFT code, in Gaussian basis sets, with all electrons and scalar relativity (X2C).", "structures": "Shapes, conformers and spins were searched with the learned potential OrbMol-v2. The lowest few of each spin were then relaxed in PBE0-D3(BJ), which also gave the harmonic vibrations. That used x2c-TZVPPall on C and H, and the energies' basis on other atoms.", "energies": "Single points on those structures, each with a search for lower electronic states, in x2c-TZVPPall (quadruple zeta from K on) with added diffuse functions, and with no counterpoise correction. Open shells are unrestricted, and so is a singlet where that lowers it. Each species has the spin that is lowest in ωB97M-V, which is the main method. ωB97M(2) is a double hybrid.", "CCSD(T)": "On restricted Hartree–Fock orbitals, in x2c-TZVPPall, plus MP2's change on going to x2c-QZVPPall with added diffuse functions. Hf to Hg instead have cc-pwCVTZ-PP and cc-pwCVQZ-PP, with core potentials. The valence is correlated, with any shells just under it, and the rest is frozen. It isn't extrapolated to a complete basis.", "ωB97M-V in PySCF": "A repeat in a second code, PySCF, on the same structures, in def2-TZVPPD, which has core potentials beyond Kr and otherwise no relativity.", "thermal_terms": "An ideal gas at 1 bar, of rigid rotors with PBE0-D3(BJ)'s unscaled harmonic vibrations. The entropy of modes under about 100 cm⁻¹ is damped by Grimme's formula. Only one conformer counts, so entropies and free energies of floppy molecules are rough. All the methods share these terms, and the spin–orbit shift.", "charges_and_bond_orders": "Intrinsic charges and spin populations come from our DFT code's own form of intrinsic atomic orbitals, and bond orders are Wiberg–Mayer indices in similar orbitals.", "spin_orbit_coupling": "Only degenerate radicals' first-order lowering is counted, from their PBE0 orbitals, or for a free atom from our DFT code's built-in PBE atom."}, "check_against_measurements": "On 30 measured exchange enthalpies (nearly all the mean, per ligand, of replacing all of a centre's halides, methyls or hydrides with HF or water), ωB97M-V is off by a mean of 5 kJ/mol (11%), and passes the marks that were set beforehand. Its changes between like molecules are 19% off, and 58 of the 58 clear ones have the right sign. The other methods' mean errors are PBE0-D3(BJ) 15% on 32, r²SCAN-D4 10% on 32, ωB97M(2) 9.7%, CCSD(T) 7.6%. Cases that the two ωB97M functionals were probably fitted to don't count for those.", "check_of_the_search": "Of 139 random reactions that were searched again, with 2.5 times the effort and other random starts, 0 of 263 species and 2 of 32 saddles came out over 4 kJ/mol lower. The largest fall in a barrier was 41 kJ/mol (13%). The reaction enthalpies moved by a mean of 0.1 kJ/mol (0.04%). That leaves out 1 whose repeat hadn't ended.", "products_less_reactants": {"enthalpy_at_298_K_kJ_per_mol": {"ωB97M-V": -112.0, "PBE0-D3(BJ)": -105.7, "r²SCAN-D4": -115.8, "ωB97M(2)": -112.5, "CCSD(T)": -114.2, "ωB97M-V in PySCF": -112.2}, "agreement": "The 6 values agree on its sign. They span 10 kJ/mol, or 9% of ωB97M-V's.", "its_parts_kJ_per_mol": {"ωB97M-V electronic energy": -113.2, "spin–orbit shift": 0.0, "PBE0-D3(BJ) zero-point energy": 2.3, "heating to 298 K": -1.1}, "PBE0-D3(BJ)_entropy_at_298_K_J_per_mol_K": -4, "ωB97M-V_Gibbs_energy_at_1_bar_kJ_per_mol": {"298 K": -111, "500 K": -110, "700 K": -108}, "D3(BJ)_dispersion's_part_of_PBE0's_value_kJ_per_mol": 3.6}, "barrier": {"path": "One step, in the reactant's spin, in which one molecule of the co-reactant binds to the centre, and passes a hydrogen to the leaving ligand's donor atom. No other mechanism was searched, and one may be faster. Any complex of the two reactants isn't calculated here. Where a Lewis acid meets a base such as NH3 or H2O, the barrier from their complex can be higher by 100 kJ/mol or more.", "search": "It's the lowest found in 32 tries with the learned potential OrbMol-v2, refined in PBE0-D3(BJ). Only the potential's own saddle, which lies close by, was followed downhill to both sides.", "check_against_measurements": "This kind of step is unchecked, as the check had no such case. A check on 9 measured activation energies (of β-hydride elimination from alkyls of B, Al and Ga, and of the decay of SiH4, Si2H6 and GeH4) missed its marks, as only 5 gave a saddle in PBE0. With ωB97M-V added for such saddles, 9 of the same cases give one, and ωB97M-V is off by a mean of 10 kJ/mol (6.3%), and most on Si2H6, whose saddle lies under its products. Its changes between like molecules are 83% off, and too few are clear for a verdict.", "from_the_separate_reactants_to_the_saddle_without_tunnelling": {"enthalpy_at_298_K_kJ_per_mol": {"ωB97M-V": 170.9, "PBE0-D3(BJ)": 163.3, "r²SCAN-D4": 153.7, "ωB97M(2)": 178.2, "CCSD(T)": 179.4, "ωB97M-V in PySCF": 170.6}, "agreement": "The 6 values agree on its sign. They span 26 kJ/mol, or 15% of ωB97M-V's.", "its_parts_kJ_per_mol": {"ωB97M-V electronic energy": 177.9, "spin–orbit shift": 0.0, "PBE0-D3(BJ) zero-point energy": 0.6, "heating to 298 K": -7.6}, "PBE0-D3(BJ)_entropy_at_298_K_J_per_mol_K": -171, "ωB97M-V_Gibbs_energy_at_1_bar_kJ_per_mol": {"298 K": 222, "500 K": 256, "700 K": 288}, "D3(BJ)_dispersion's_part_of_PBE0's_value_kJ_per_mol": -9.1}, "saddle_in_PBE0-D3(BJ)": {"imaginary_wavenumber_cm⁻¹": 1230, "breaking": [{"bond": "O–H", "length_Å": 1.239, "order": 0.36}, {"bond": "Si–C", "length_Å": 2.2, "order": 0.37}], "forming": [{"bond": "C–H", "length_Å": 1.351, "order": 0.41}, {"bond": "Si–O", "length_Å": 1.883, "order": 0.43}], "moving_hydrogen's_intrinsic_charge_e": 0.32, "centre's_intrinsic_charge_e": 1.62, "atoms_Å": "Si 0.000 0.000 0.000; C 1.449 1.154 0.200; H 1.538 1.743 -0.714; H 2.384 0.600 0.306; H 1.344 1.826 1.052; C 0.479 -2.103 0.433; H 1.148 -1.882 1.263; H -0.488 -2.434 0.806; H 0.940 -2.950 -0.094; C -2.530 0.984 -0.302; O -1.353 0.433 -0.847; H -3.188 1.242 -1.134; H -3.039 0.273 0.350; H -2.323 1.887 0.277; C -0.097 -0.082 2.745; O -0.735 0.033 1.509; H 0.938 0.280 2.722; H -0.085 -1.121 3.092; H -0.643 0.512 3.483; O 0.662 -0.643 -1.641; H 0.578 -1.541 -0.792; H -0.053 -0.633 -2.284"}}, "rates": {"method": "Transition-state theory for this one path, with no tunnelling or recrossing, for a free precursor molecule in 100 Pa of the co-reactant. It's capped where the step or its reverse would outrun the collisions of hard spheres 5 Å across. Where the two bind by over about 90 kJ/mol, most of the precursor can be held as their complex, and reacts more slowly than this. It's the forward rate alone, in the high-pressure limit, so a small molecule at a reactor's pressure can be far slower, and a surface far faster. The rates aren't checked against measurements, and an error of 10 kJ/mol changes one 8-fold at 300 °C. The methods share their entropies, whose error can be tenfold too, and isn't in the spread.", "200 °C": {"log10_of_the_rate_per_s": {"ωB97M-V": -17.7, "PBE0-D3(BJ)": -16.9, "r²SCAN-D4": -15.8, "ωB97M(2)": -18.5, "CCSD(T)": -18.7}, "spread_across_methods_in_powers_of_ten": 2.8, "in_ωB97M-V": {"set_by": "the saddle", "ΔH_kJ_per_mol": 171, "log10_of_the_prefactor_of_exp(−ΔH/RT)_per_s": 1.1}}, "300 °C": {"log10_of_the_rate_per_s": {"ωB97M-V": -14.3, "PBE0-D3(BJ)": -13.6, "r²SCAN-D4": -12.8, "ωB97M(2)": -15.0, "CCSD(T)": -15.1}, "spread_across_methods_in_powers_of_ten": 2.3, "in_ωB97M-V": {"set_by": "the saddle", "ΔH_kJ_per_mol": 171, "log10_of_the_prefactor_of_exp(−ΔH/RT)_per_s": 1.3}}, "400 °C": {"log10_of_the_rate_per_s": {"ωB97M-V": -11.9, "PBE0-D3(BJ)": -11.3, "r²SCAN-D4": -10.6, "ωB97M(2)": -12.5, "CCSD(T)": -12.6}, "spread_across_methods_in_powers_of_ten": 2.0, "in_ωB97M-V": {"set_by": "the saddle", "ΔH_kJ_per_mol": 172, "log10_of_the_prefactor_of_exp(−ΔH/RT)_per_s": 1.4}}}, "species": [{"species": "SiMe2(OMe)2", "name": "dimethoxydimethylsilane", "formula": "C4H12O2Si", "spin": "singlet", "starts_relaxed": {"by the learned potential": 32, "by DFT, until clearly higher": 1}, "in_PBE0-D3(BJ)": {"bonds_to_the_centre": [{"ligand": "Me", "count": 2, "distances_Å": {"Si–C": 1.856}, "bond_order": 0.85, "relaxed_force_constant_N_per_m": 302, "ligand's_intrinsic_charge_e": -0.31}, {"ligand": "OMe", "count": 2, "distances_Å": {"Si–O": 1.648}, "bond_order": 0.77, "relaxed_force_constant_N_per_m": 445, "ligand's_intrinsic_charge_e": -0.47}], "angles_degrees": {"C–Si–C": [114], "C–Si–O": [105, 112], "O–Si–O": [110]}, "centre's_charge_e": {"intrinsic": 1.55, "Bader": 3.07}, "dipole_moment_D": 0.25, "highest_filled_level_eV": -7.86, "orbital_gap_eV": 7.67, "zero_point_energy_kJ_per_mol": 418.0, "entropy_at_298_K_J_per_mol_K": 431, "strongest_harmonic_infrared_bands_[cm⁻¹,km/mol]": [[815, 130], [868, 127], [879, 180], [1143, 405], [1213, 152]], "atoms_Å": "Si 0.000 0.000 0.000; C 1.191 1.265 -0.651; H 1.466 1.048 -1.685; H 2.103 1.279 -0.051; H 0.757 2.267 -0.615; C 0.663 -1.733 -0.014; H 1.563 -1.812 0.599; H -0.076 -2.438 0.371; H 0.915 -2.040 -1.031; C -2.187 1.055 -1.149; O -1.375 -0.069 -0.906; H -1.691 1.773 -1.809; H -3.104 0.719 -1.636; H -2.456 1.569 -0.220; C -1.238 -0.191 2.376; O -0.358 0.506 1.527; H -0.808 -1.143 2.705; H -2.196 -0.396 1.887; H -1.425 0.423 3.258"}}, {"species": "H2O", "name": "water", "formula": "H2O", "smiles": "O", "spin": "singlet"}, {"species": "SiMe(OH)(OMe)2", "name": "hydroxydimethoxy(methyl)silane", "formula": "C3H10O3Si", "spin": "singlet", "starts_relaxed": {"by the learned potential": 32, "by DFT, until clearly higher": 3}, "in_PBE0-D3(BJ)": {"bonds_to_the_centre": [{"ligand": "Me", "count": 1, "distances_Å": {"Si–C": 1.844}, "bond_order": 0.84, "relaxed_force_constant_N_per_m": 313, "ligand's_intrinsic_charge_e": -0.31}, {"ligand": "OH", "count": 1, "distances_Å": {"Si–O": 1.639}, "bond_order": 0.79, "relaxed_force_constant_N_per_m": 477, "ligand's_intrinsic_charge_e": -0.46}, {"ligand": "OMe", "count": 1, "distances_Å": {"Si–O": 1.634}, "bond_order": 0.77, "relaxed_force_constant_N_per_m": 461, "ligand's_intrinsic_charge_e": -0.46}, {"ligand": "OMe", "count": 1, "distances_Å": {"Si–O": 1.644}, "bond_order": 0.75, "relaxed_force_constant_N_per_m": 454, "ligand's_intrinsic_charge_e": -0.47}], "angles_degrees": {"C–Si–O": [106, 112, 113], "O–Si–O": [104, 111]}, "centre's_charge_e": {"intrinsic": 1.71, "Bader": 3.17}, "dipole_moment_D": 1.55, "highest_filled_level_eV": -8.12, "orbital_gap_eV": 7.89, "zero_point_energy_kJ_per_mol": 359.5, "entropy_at_298_K_J_per_mol_K": 430, "strongest_harmonic_infrared_bands_[cm⁻¹,km/mol]": [[839, 127], [891, 293], [946, 122], [1147, 400], [1216, 178]], "atoms_Å": "Si 0.000 0.000 0.000; C 0.260 -1.055 -1.490; H -0.691 -1.412 -1.890; H 0.759 -0.486 -2.275; H 0.880 -1.920 -1.248; O 1.407 0.611 0.576; H 1.621 0.385 1.480; C -1.341 2.295 0.352; O -0.997 1.205 -0.473; H -0.455 2.862 0.648; H -1.861 1.964 1.257; H -2.006 2.952 -0.209; C -1.885 -1.465 1.233; O -0.632 -0.823 1.275; H -2.141 -1.788 2.242; H -1.860 -2.347 0.585; H -2.672 -0.793 0.873"}}, {"species": "CH4", "name": "methane", "formula": "CH4", "smiles": "C", "spin": "singlet"}], "run_times": ["search over shapes, conformers and spins, with the learned potential OrbMol-v2, 4 runs (3 to 19 atoms): 13 to 43 s each on 4 vCPUs (AMD EPYC, Intel Xeon).", "PBE0-D3(BJ) relaxations and vibrations, in our DFT code, 2 runs (17 to 19 atoms): 35 to 51 s each on 8 vCPUs (AMD EPYC).", "single points in four functionals, with PBE0's charges and bond orders, in our DFT code, 3 runs (17 to 22 atoms): 46 to 112 s each on 8 vCPUs (AMD EPYC).", "PBE0-D3(BJ) relaxations and vibrations, in our DFT code, 2 runs (3 to 5 atoms): 7 s each on 4 vCPUs (AMD EPYC).", "single points in four functionals, with PBE0's charges and bond orders, in our DFT code, 2 runs (3 to 5 atoms): 13 to 14 s each on 4 vCPUs (AMD EPYC).", "CCSD(T) in a triple-zeta basis, and MP2 in a quadruple-zeta one, in our DFT code, 2 runs (17 to 19 atoms): 107 to 200 s each on 16 vCPUs (AMD EPYC).", "CCSD(T) in a triple-zeta basis, and MP2 in a quadruple-zeta one, in our DFT code, 2 runs (3 to 5 atoms): 3 to 5 s each on 4 vCPUs (AMD EPYC).", "search for the saddle point, with the learned potential OrbMol-v2 (22 atoms): 732 s on 4 vCPUs (AMD EPYC).", "PBE0-D3(BJ) saddle search and vibrations, in our DFT code (22 atoms): 124 s on 8 vCPUs (AMD EPYC).", "CCSD(T) in a triple-zeta basis, and MP2 in a quadruple-zeta one, in our DFT code (22 atoms): 281 s on 32 vCPUs (AMD EPYC)."]}